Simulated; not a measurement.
{"formula": "Cs2CuNbSe4", "space_group": "Fddd", "property": "the band gap as a Kohn–Sham gap plus an explicit derivative discontinuity", "method": {"name": "the GLLB-SC potential, starting from the crystal as relaxed in r²SCAN+rVV10", "program": "GPAW 26.7.0", "run_in": "GLLB-SC", "in_general": "Kuisma and colleagues' potential (2010) models exact exchange, and jumps when an electron is added. It runs self-consistently on the ground state's structure, in any antiferromagnetic order, without spin–orbit coupling. Against measured gaps (Tran and Blaha's list, 2017), at measured cells, ours err by 0.35 eV without bias for 29 common s–p semiconductors. They average 0.8 eV too high for 19 wide-gap insulators, and 0.9 too low for four copper(I) compounds. GPAW gives the levels and the discontinuity, and our own scripts find the band edges. Any check in JDFTx uses pseudopotentials from an atomic solver of our own, since it can't read GPAW's files."}, "values": {"band_gap_in_GLLB-SC_in_eV": 2.87, "excess_of_the_least_direct_gap_over_the_band_gap_in_GLLB-SC_in_eV": 0.35}, "structure": {"origin_choice": 2, "cell": {"a": 5.773, "b": 14.454, "c": 25.259}, "sites": [["Cs", "16g", 0.125, 0.125, 0.4461], ["Cu", "8a", 0.125, 0.125, 0.125], ["Nb", "8b", 0.125, 0.125, 0.625], ["Se", "32h", 0.1219, 0.2796, 0.9295]], "relaxed_in": "r²SCAN+rVV10", "starting_structure": "a measured one from the Crystallography Open Database"}, "notes_on_the_results": {"notes": ["Band gap in GLLB-SC, by GPAW, on the structure that r²SCAN+rVV10 gave: 2.87 eV, indirect, from a point near k = (0.56, 0, 0) to Γ. The least direct gap is 3.22 eV, at Γ. Here k is in the reciprocal axes of the conventional cell.", "The Kohn–Sham levels lie 2.06 eV apart, and the derivative discontinuity raises the empty ones by 0.81 eV.", "Band gap in r²SCAN+rVV10 itself, by our DFT code in the ground state: 1.87 eV, indirect, from a point near k = (0.57, 0.08, 0.08) to Γ."]}, "run_times": {"this_calculation": ["GPAW, GLLB-SC ground state and band-edge search (16 atoms, 20 k-points): 8.9 min on 16 vCPUs (AMD EPYC)."]}}